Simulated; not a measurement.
{"step": "[CH3][N]1[SiH]2[N]([CH3])[C]12[CH3]* → cyclo[C(CH3)N(CH3)SiHN(CH3)]*", "face": "Ir(111)", "about": "Part of a network of reactions for the thermal atomic layer deposition of Ir on itself. The slab was cut from the crystal at rev-vdW-DF2's lattice (a = 3.859 Å), and is 11.1 Å thick, with its lowest 67% of atoms held. In rev-vdW-DF2's tests of this slab with Cl, CO and an adatom, a finer k-mesh than the energies' moved an energy of adsorption by up to 0.02 eV (1.0%), a wider cell (where the site was the same) by 0.05 eV (2.3%), and more held layers by 0.06 eV (2.9%), where the percentages are of those energies' mean size.", "method": "Plane-wave PAW DFT in our DFT code. rev-vdW-DF2 made the structures and vibrations, from starts that learned potentials proposed, and r²SCAN+rVV10, optB88-vdW and RPBE are single points on those structures. optB88-vdW is close kin to rev-vdW-DF2, so their agreement shows little, and RPBE has no dispersion, so it binds large fragments too weakly. A star marks what is adsorbed. Each fragment is alone in its cell on a clean face, where a film that grows is crowded and rough. Energies are electronic, with no zero-point energy unless they say so. The slab is Ir96, with its lowest 64 atoms held, in a cell of 1.03 nm² by 30 Å, with a dipole correction. Its k-mesh is 2×2 shifted for structures and 3×3 shifted for energies, which are extrapolated from a Gaussian smearing of 0.2 eV. Each energy had a search for lower electronic states. rev-vdW-DF2's also tested for a magnet, and the other methods have spin only where it found one. Wavenumbers are with the slab held still, so by the reduced mass the stretch of a bond to one of its atoms is too low, by up to about half where that atom is much the lighter. Reactants and products are each at their lowest found, and apart, from runs that aren't among those timed here. For a metal complex that any cycle doses, a whole silane, H2, O2, O3 and N2O, that is only among the forms in which it lands from the gas. Free molecules and solids were relaxed in rev-vdW-DF2 too, in cells and meshes of their own, and each method has one cutoff for them and the slab. Atoms count as bonded within 1.22 times the sum of their covalent radii plus 0.1 Å, and hollows of different stacking aren't told apart.", "search": "The learned potential PET-MAD began 18 scans and 40 guesses with the bonds half made, and refined the lowest, which it also tried at 24 other places. Another learned potential climbed from 32 copies of the lowest tops. DFT tried 1 of the lowest paths, and a lower one may exist. Moves between sites and conformers are taken to be faster than the step. One calculator jumped between all these structures, which is the likely cause of any warning on its trajectory's energy.", "known_errors": ["Against 15 barriers of small molecules on Ru, Rh, Ir and NiAl, derived from measurements (three are those of functionals that match molecular beams, one of them RPBE), the mean absolute error was 0.41 eV (46% of the mean size) in rev-vdW-DF2, 0.50 (55%) in r²SCAN+rVV10, 0.35 (39%) in optB88-vdW and 0.16 (18%) in RPBE. On average rev-vdW-DF2 put the 7 from the gas 0.56 eV (77%) too low, the 5 splittings on the surface 0.29 eV (31%) too low and the 3 recombinations 0.28 eV (22%) too high. In rev-vdW-DF2, 29 differences between them of over 0.2 eV (0.87 on average) were 58% off, and 86% had the right sign. So rev-vdW-DF2 missed our pass mark (0.2 eV and 25%, with differences under 50% off and 85% right in sign). RPBE met it. Trends between faces are barely tested. No measured case had a halogen, a precursor or a large ligand, or was on Mo or a silicide.", "A random 162 steps were searched again on PET-MAD alone, about three times as hard and from another seed. In rev-vdW-DF2 its top was over 0.1 eV lower (about 14% of a typical barrier) in 24, and that much higher in 11. Only 10 of the lower ones were converged saddles that lead to the products, and those were at most 0.5 eV lower.", "As a test of the program alone, VASP made r²SCAN+rVV10 single points on the same structures for 1099 steps of smaller fragments without spin. Its barriers differed from our DFT code's by a mean 0.004 eV (0.6% of their mean size), and by at most 0.03."], "outcome": "The top is a saddle that was converged on DFT's forces, with a negative curvature along its mode. DFT relaxations from its two sides gave the structures before and after it. Those could stop at 0.05 eV/Å, so either may be a shelf and no true minimum.", "top_above_the_reactants_eV": {"rev-vdW-DF2": 0.34, "r²SCAN+rVV10": 0.34, "optB88-vdW": 0.38, "RPBE": 0.34, "range": "0.04 eV, 11% of their mean size (0.04 eV without RPBE)"}, "top_above_the_free_molecule_eV": {"rev-vdW-DF2": -3.64, "r²SCAN+rVV10": -4.27, "optB88-vdW": -3.53, "RPBE": -1.66, "range": "2.61 eV, 80% of their mean size (0.74 eV without RPBE)", "signs": "agree"}, "reaction_energy_eV": {"rev-vdW-DF2": -0.64, "r²SCAN+rVV10": -0.72, "optB88-vdW": -0.59, "RPBE": -0.53, "range": "0.19 eV, 31% of their mean size (0.13 eV without RPBE)", "signs": "agree"}, "rates": {"about": "By transition-state theory, at kT/h over the highest in free energy of the top and the two sides, with no tunnelling, diffusion or count of equivalent paths. Where two fragments meet, a constant is per site, and is to be multiplied by both coverages. The adsorbate's atoms vibrate harmonically on a rigid slab, with imaginary modes and those under 50 cm⁻¹ raised to that, which understates the entropy of what is loosely bound.", "°C": [200, 300, 400], "forward": {"rev-vdW-DF2_zero_point_change_to_the_top_eV": 0.02, "rev-vdW-DF2_prefactor_over_the_top_at_300_°C_per_s": "6.1e+12", "log10_rate_constant_per_s": {"rev-vdW-DF2": [8.9, 9.6, 10.1], "r²SCAN+rVV10": [8.9, 9.6, 10.1], "optB88-vdW": [8.5, 9.3, 9.8], "RPBE": [8.9, 9.6, 10.1], "range": [0.4, 0.3, 0.3], "range_without_RPBE": [0.4, 0.3, 0.3]}}, "backward": {"rev-vdW-DF2_zero_point_change_to_the_top_eV": -0.04, "rev-vdW-DF2_prefactor_over_the_top_at_300_°C_per_s": "1.7e+13", "log10_rate_constant_per_s": {"rev-vdW-DF2": [3.2, 5.0, 6.2], "r²SCAN+rVV10": [2.3, 4.3, 5.7], "optB88-vdW": [3.3, 5.1, 6.3], "RPBE": [4.3, 5.9, 7.1], "range": [2.0, 1.6, 1.4], "range_without_RPBE": [1.0, 0.8, 0.6]}}, "from_the_gas": {"about": "Of an ideal gas that is trapped at every collision, and then either leaves or takes this step, on 15 sites a nm².", "collisions_per_site_and_s_at_10_Pa": [7600.0, 6900.0, 6300.0], "log10_chance_per_collision": {"rev-vdW-DF2": [0.0, 0.0, 0.0], "r²SCAN+rVV10": [0.0, 0.0, 0.0], "optB88-vdW": [0.0, 0.0, 0.0], "RPBE": [0.0, 0.0, 0.0], "range": [0.0, 0.0, 0.0], "range_without_RPBE": [0.0, 0.0, 0.0]}}}, "in_rev-vdW-DF2": {"apart": {"[CH3][N]1[SiH]2[N]([CH3])[C]12[CH3]*": "Si to 1 Ir; N to 1 Ir; C to 1 Ir", "cyclo[C(CH3)N(CH3)SiHN(CH3)]*": "C to 1 Ir; N to 1 Ir (×2); Si to 3 Ir"}, "along_the_path": {"before": {"eV_against_the_top_on_the_structures_mesh": -0.26, "parting_Si6–C13_Å": 2.39, "bonded": "N to 1 Ir (×2); Si to 2 Ir; C to 1 Ir"}, "top": {"eV_against_the_top_on_the_structures_mesh": 0.0, "parting_Si6–C13_Å": 2.57, "bonded": "N to 1 Ir (×2); Si to 3 Ir; C to 1 Ir"}, "after": {"eV_against_the_top_on_the_structures_mesh": -0.9, "parting_Si6–C13_Å": 2.81, "bonded": "N to 1 Ir (×2); Si to 3 Ir"}}, "at_the_top": {"bonds_to_the_slab_Å": {"N5–Ir(s)": [2.12], "Si6–Ir(s)": [2.28, 2.63, 2.74], "N8–Ir(s)": [2.15], "C13–Ir(s)": [2.19]}, "own_bonds_Å": {"C1–N5": 1.47, "N5–Si6": 1.87, "Si6–H7": 1.5, "Si6–N8": 2.19, "N8–C9": 1.46, "N5–C13": 1.48, "N8–C13": 1.39, "C13–C14": 1.5}, "bader_charge_e": 0.69, "bader_charges_e": {"C1": 0.31, "N5": -1.25, "Si6": 2.13, "N8": -1.09, "C9": 0.33, "C13": 0.59, "C14": 0.03}, "work_function_eV": {"clean": 5.75, "with_it": 4.1}, "d_band_centre_of_the_bonded_atoms_when_clean_eV": -2.13, "largest_move_of_a_slab_atom_Å": 0.34, "wavenumbers_cm-1": "124i 86 112 115 186 210 215 229 246 278 294 302 322 351 397 422 519 563 576 607 710 741 850 1007 1013 1082 1093 1097 1122 1144 1171 1327 1353 1387 1391 1404 1410 1419 1424 1427 1438 2094 2902 2907 2913 2977 2978 2990 2994 3011 3034", "structure_Å": "C1 0.00 0.00 3.01; H2 0.29 0.15 4.06; H3 -0.09 -1.08 2.79; H4 -0.98 0.47 2.82; N5 0.98 0.63 2.12; Si6 1.14 2.49 1.96; H7 0.91 3.06 3.33; N8 3.06 1.49 2.31; C9 4.21 1.76 3.17; H10 3.86 1.82 4.22; H11 4.98 0.98 3.08; H12 4.65 2.72 2.87; C13 2.41 0.27 2.26; C14 2.78 -0.90 3.12; H15 2.54 -0.68 4.18; H16 2.23 -1.81 2.81; H17 3.85 -1.11 3.02; Ir(s) 0.62 0.62 0.02; Ir(s) 2.04 3.15 -0.03; Ir(s) -0.68 3.05 0.15; Ir(s) 3.37 0.69 0.34"}}, "notes": ["Past the top further bonds part, to give SiHN(C(CH3)(NCH3))(CH3)*, so the path doesn't end at the equation's products, and any backward rate follows only from detailed balance."], "doubts": ["Some of these results are doubtful; see the notes after them."], "notes_on_the_results": {"doubts": ["[CH3][N]1[SiH]2[N]([CH3])[C]12[CH3]* has a pose 0.17 eV lower in rev-vdW-DF2 that counts as broken, though its Si–C distance is only 2.44 Å, so its energy depends on where a bond is taken to end.", "On PET-MAD the molecule broke as it landed in 82 of 112 tries, so it probably also has a faster way to split than this one."]}, "run_times": ["a search for a fragment's poses with the learned potential PET-MAD (113 atoms): 2,864 s on 16 vCPUs (Intel Xeon).", "a search for a step's saddles with the learned potential PET-MAD (113 atoms): 2,491 s on 16 vCPUs (Intel Xeon).", "rev-vdW-DF2 search for a saddle and its ends in our DFT code, with the learned potential PET-MAD choosing the steps (113 atoms): 1,994 s on 16 vCPUs (Intel Xeon).", "rev-vdW-DF2 relaxation of a slab in our DFT code (96 atoms): 58 s on 16 vCPUs (AMD EPYC).", "rev-vdW-DF2 single point on a slab in our DFT code, with a search for lower electronic states, 3 runs (96 to 113 atoms): 37 to 568 s each on 16 vCPUs (AMD EPYC).", "r²SCAN+rVV10 single point on a slab in our DFT code, with a search for lower electronic states, 2 runs (96 to 113 atoms): 276 to 744 s each on 16 vCPUs (AMD EPYC, Intel Xeon).", "optB88-vdW single point on a slab in our DFT code, with a search for lower electronic states, 2 runs (96 to 113 atoms): 70 to 121 s each on 16 vCPUs (AMD EPYC, Intel Xeon).", "RPBE single point on a slab in our DFT code, with a search for lower electronic states, 2 runs (96 to 113 atoms): 52 to 98 s each on 16 vCPUs (AMD EPYC).", "searches for saddles and their ends with a learned potential, and not DFT (113 atoms): 22 s on one shared H100.", "rev-vdW-DF2 force constants of an adsorbate by finite differences in our DFT code, 3 runs (113 atoms): 813 to 1,611 s each on 16 vCPUs (AMD EPYC, Intel Xeon)."]}